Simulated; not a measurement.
{"formula": "Nb3RhN", "space_group": "Cmcm", "property": "relaxed structure and formation energy", "method": {"name": "r²SCAN", "program": "dft", "known_error": "On compounds other than oxides and halides in our tests, it missed measured formation enthalpies by 0.06 eV per atom and volumes by 1.6% on average. Its competing phases and elements may have used any of our builds. Put on one zero, their energies agreed within 0.13 meV per atom in nine of ten, but about one magnetic run in fifty ended in another state."}, "notes": ["A learned potential took the relaxation's first steps, and DFT finished it. No distortion of lower symmetry was looked for, except any that an order of spins or orbitals brings, so the crystal may be unstable against one.", "The hull is built from a list of measured and predicted phases of these elements, in the same method. Most of those were relaxed by a learned potential and then loosely by DFT, which in a few left the potential's cell as it was.", "In our tests the cohesive energies of 22 transition metals missed by 0.4 eV per atom on average, and a compound carries its elements' errors in proportion.", "The states at the Fermi level are averaged over about 0.1 eV.", "A label such as Nb1 counts that element's sites, in the structure's order.", "The formation energy is relative to bcc Nb, fcc Rh and N₂ molecules.", "Our list of phases has no other structure of this formula, so none was compared."], "structure": {"cell": {"a": 3.105, "b": 10.936, "c": 8.601}, "sites": [["Nb", "4c", 0, 0.0407, 0.25], ["Nb", "8f", 0, 0.3702, 0.0476], ["Rh", "4c", 0, 0.7468, 0.25], ["N", "4a", 0, 0, 0]], "relaxed_in": "r²SCAN", "before_relaxation": {"source": "a calculated one from the Alexandria database", "space_group": "Cmcm", "cell": {"a": 3.111, "b": 11.063, "c": 8.683}, "sites": [["Nb", "4c", 0, 0.0394, 0.25], ["Nb", "8f", 0, 0.3699, 0.0452], ["Rh", "4c", 0, 0.7474, 0.25], ["N", "4a", 0, 0, 0]]}}, "values": {"formation_energy_eV_per_atom": -0.738, "energy_above_hull_meV_per_atom": 74, "cohesive_energy_eV_per_atom": 6.64, "band_gap_eV": 0.0, "states_at_fermi_level_per_eV_per_atom": 0.76, "unenhanced_sommerfeld_coefficient_mJ_per_K2_per_mol_of_atoms": 1.8, "density_g_per_cm3": 9.0, "volume_Å3_per_atom": 14.6, "magnetic_order": "none", "dimensions_of_bonding": 3, "is_polar": false, "nearest_neighbours_Å": {"Nb–N": 2.14, "Nb–Rh": 2.7}, "neighbours": {"Nb1": "2 N at 2.20 Å (157° apart), 3 Rh (2 at 2.74 and 1 at 3.21 Å) and 10 Nb (4 at 2.99, 2 at 3.10 and 4 at 3.15 Å)", "Nb2": "2 N at 2.14 Å (93° apart), 3 Rh (2 at 2.70 and 1 at 2.86 Å) and 10 Nb at 2.95 to 3.48 Å", "Rh": "9 Nb (8 at 2.70 to 2.86 and 1 at 3.21 Å) and 2 Rh at 3.10 Å", "N": "6 Nb (4 at 2.14 and 2 at 2.20 Å) [NNb₆ octahedron, angles 87 to 93°]"}, "lowest_mixture_of_other_formulas": [{"formula": "Nb2N", "space_group": "P-31m", "share_of_atoms": 0.6, "formation_energy_eV_per_atom": -1.052, "structure_is_from": "the Materials Project"}, {"formula": "NbRh", "space_group": "P4/mmm", "share_of_atoms": 0.4, "formation_energy_eV_per_atom": -0.452, "structure_is_from": "the Materials Project"}], "energy_above_that_mixture_meV_per_atom": 74}, "notes_on_the_results": {"notes": ["No lower state came from starting with parallel or opposed spins."]}, "run_times": {"relaxation_and_ground_state": ["The learned potential PET-MAD, first guess at the structure, which DFT may not use (10 atoms): 11 s on 4 vCPUs (AMD EPYC).", "r²SCAN single point, 7 runs (10 atoms): from 10 s (288 k-points, light settings) to 22 s (648 k-points) on 4 vCPUs (AMD EPYC), summing to 1.7 min.", "r²SCAN single point, 4 runs (20 atoms, 144 k-points, spin-polarised, light settings): 17 to 24 s each on 16 vCPUs (AMD EPYC), summing to 83 s.", "r²SCAN relaxation, 2 runs (10 atoms): 14 s (288 k-points, 7 steps) and 15 s (648 k-points, 4 steps) on 16 vCPUs (AMD EPYC).", "r²SCAN single point with band energies (10 atoms, 324 k-points, bands at 286 k-points): 14 s on 16 vCPUs (AMD EPYC).", "Together these used 41 vCPU-minutes."]}}